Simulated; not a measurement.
{"formula": "TbN", "space_group": "Fm-3m", "property": "the elastic constants, and the bulk, shear and Young's moduli", "method": {"name": "small strains, starting from the crystal as relaxed in LAK", "program": "VASP 6.6.1", "run_in": "LAK", "as_run": ["VASP strained the relaxed crystal, in LAK."], "in_general": "The cell is strained slightly along each independent direction, its atoms are relaxed, and the elastic constants are read from the stresses, in the ground state's own method and magnetic order. The moduli are Hill's means for a dense polycrystal at 0 K. They say how a perfect crystal gives at first, and nothing of when it yields or breaks. Our DFT code, VASP or ABINIT gives the forces and stresses, and our own scripts fit the constants to them. Outside our DFT code they also relax the atoms, and they correct VASP's stress for its cutoff.", "caveats": ["Our PAW files hold the 4f electrons of Tb in the core, as those of a trivalent ion, so its 4f moments and levels are left out unless a method treats that shell by name."]}, "notes": ["VASP strained the relaxed crystal, in LAK."], "structure": {"cell": {"a": 4.967}, "sites": [["Tb", "4a", 0, 0, 0], ["N", "4b", 0.5, 0.5, 0.5]], "relaxed_in": "LAK", "starting_structure": "a measured one from the Crystallography Open Database"}, "values": {"bulk_modulus_in_GPa": 164, "shear_modulus_in_GPa": 123, "Young's_modulus_in_GPa": 295}, "notes_on_the_results": {"notes": ["Elastic constants in GPa (atoms relaxed under strains of about 1%): C₁₁ = 321, C₁₂ = 85.6, C₄₄ = 126.", "A polycrystal, by Hill's mean: bulk modulus 164 GPa, shear modulus 123 GPa, Young's modulus 295 GPa, Poisson's ratio 0.20."]}, "run_times": {"this_calculation": ["The learned potential PET-OMat, finite-difference Hessian to precondition DFT's relaxation, 2 runs (2 atoms): 1 s each on 4 vCPUs (Intel Xeon).", "VASP, LAK relaxation in a fixed cell for the elastic constants, 2 runs (2 atoms, 12×12×12 k-mesh, 1 step): 68 to 72 s each on 4 vCPUs (AMD EPYC).", "Together these used 9.5 vCPU-minutes."]}}